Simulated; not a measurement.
{"formula": "MnInF6", "space_group": "P-1", "property": "relaxed structure and formation energy", "method": {"name": "r²SCAN+U (U = 1.7 eV on Mn)", "program": "dft", "known_error": "On oxides and halides with a U in our tests, it missed measured formation enthalpies by 0.03 eV per atom and volumes by 1% on average. Its competing phases and elements may have used any of our builds. Put on one zero, their energies agreed within 0.13 meV per atom in nine of ten, but about one magnetic run in fifty ended in another state."}, "notes": ["A learned potential took the relaxation's first steps, and DFT finished it. No distortion of lower symmetry was looked for, except any that an order of spins or orbitals brings, so the crystal may be unstable against one.", "The hull is built from a list of measured and predicted phases of these elements, in the same method. Most of those were relaxed by a learned potential and then loosely by DFT, which in a few left the potential's cell as it was.", "The energies of the metals with a U, and of O₂, F₂ and Cl₂, each have a shift that is fitted to measured formation enthalpies.", "In our tests on fluorides of Cr and Co, the method favoured the metal's higher valence by about 0.2 eV per metal atom, which bears on the energy above the hull.", "A label such as F1 counts that element's sites, in the structure's order.", "The formation energy is relative to Mn's fitted energy, tetragonal In and F₂'s fitted energy.", "Our list of phases has no other structure of this formula, so none was compared.", "In our tests on five chlorides and bromides, the gap in r²SCAN with a U was up to 1.5 eV too narrow. We have tested no fluoride, whose gap may be several eV too narrow.", "r²SCAN+U can choose the wrong magnetic order, or give one to a crystal that really has none."], "caution": "Some of these results are doubtful; see the notes after them.", "values": {"formation_energy_eV_per_atom": -2.777, "energy_above_hull_meV_per_atom": 20, "band_gap_eV": 1.45, "gap_is_direct": false, "least_direct_gap_eV": 1.73, "density_g_per_cm3": 4.38, "volume_Å3_per_atom": 13.46, "magnetic_order": "ferromagnetic", "kind_of_order_is_decided_in_this_method": false, "net_moment_μB_per_formula_unit": 4.0, "dimensions_of_bonding": 3, "is_polar": false, "nearest_neighbours_Å": {"Mn–F": 1.87, "In–F": 2.02}, "neighbours": {"Mn": "6 F (4 at 1.87 and 2 at 2.08 Å) [MnF₆ octahedron, uneven bonds]", "In": "6 F (2 at 2.02 and 4 at 2.12 Å) [InF₆ octahedron]", "F1": "1 Mn at 1.87 Å and 1 In at 2.12 Å (Mn–F–In 141°)", "F2": "1 Mn at 1.87 Å and 1 In at 2.12 Å (Mn–F–In 140°)", "F3": "1 In at 2.02 Å and 1 Mn at 2.08 Å (In–F–Mn 141°)"}, "shortest_distances_of_other_pairs_Å": {"Mn–In": 3.74}, "lowest_mixture_of_other_formulas": [{"formula": "InF3", "space_group": "R-3c", "share_of_atoms": 0.5, "formation_energy_eV_per_atom": -2.82, "structure_is_from": "the Materials Project"}, {"formula": "MnF3", "space_group": "C2/c", "share_of_atoms": 0.5, "formation_energy_eV_per_atom": -2.774, "structure_is_from": "the Materials Project"}], "energy_above_that_mixture_meV_per_atom": 20}, "structure": {"cell": {"a": 5.09, "b": 5.116, "c": 5.484, "alpha": 89.82, "beta": 62.59, "gamma": 61.94}, "sites": [["Mn", "1a", 0, 0, 0], ["In", "1g", 0, 0.5, 0.5], ["F", "2i", 0.124, 0.1084, 0.2374], ["F", "2i", 0.1342, 0.2331, 0.7654], ["F", "2i", 0.5004, 0.3835, 0.251]], "relaxed_in": "r²SCAN+U (U = 1.7 eV on Mn)", "before_relaxation": {"source": "a calculated one from the Alexandria database", "space_group": "P-1", "cell": {"a": 5.235, "b": 5.249, "c": 5.589, "alpha": 89.83, "beta": 62.25, "gamma": 61.63}, "sites": [["Mn", "1a", 0, 0, 0], ["In", "1g", 0, 0.5, 0.5], ["F", "2i", 0.1169, 0.1157, 0.2373], ["F", "2i", 0.1254, 0.2342, 0.7653], ["F", "2i", 0.4991, 0.3742, 0.2517]]}}, "notes_on_the_results": {"notes": ["Through its 6 F, Mn shares corners with 6 In. Through its 6 F, In shares corners with 6 Mn.", "The magnetic order is undecided, since the lowest states are too close to rank with confidence.", "The gap depends on the order: in r²SCAN+U and on the same k-points, another state, with opposed spins and no net moment, has a gap that is 0.25 eV wider.", "Occupations of the d shells' natural orbitals, out of 1 for each spin, with U = 1.7 eV on Mn: Mn, majority 0.99 × 3, 0.98, 0.34 and minority 0.20, 0.13, 0.08, 0.06 × 2.", "The electrons with a U may settle in several states, and this is the lowest that a search found in this cell.", "The band gap is indirect, from Γ to a point near k = (0.24, 0.47, 0.5). Both edges of the gap belong to the majority spin. The least direct gap within one spin lies at the zone-boundary point k = (0, 0.5, −0.5). Here k is in the reciprocal axes of the conventional cell."]}, "run_times": {"relaxation_and_ground_state": ["The learned potential PET-OMat, first guess at the structure, which DFT may not use (8 atoms): 8 s on 4 vCPUs (Intel Xeon).", "r²SCAN+U single point, 16 runs (spin-polarised): from 9 s (16 atoms, 30 k-points, light settings) to 16 s (8 atoms, 100 k-points) on 4 vCPUs (AMD EPYC), summing to 3.2 min.", "r²SCAN+U single point, 3 runs (spin-polarised): from 10 s (32 atoms, 15 k-points, light settings) to 47 s (32 atoms, 96 k-points) on 16 vCPUs (AMD EPYC), summing to 74 s.", "r²SCAN+U search for the lowest filling of the orbitals, 2 runs (8 atoms, 3×3×3 k-mesh, spin-polarised, light settings): 8 to 9 s each on 4 vCPUs (AMD EPYC).", "r²SCAN+U relaxation, 3 runs (8 atoms, spin-polarised): from 18 s (100 k-points, 11 steps) to 20 s (384 k-points, 2 steps) on 16 vCPUs (AMD EPYC), summing to 56 s.", "r²SCAN+U single point with band energies, 2 runs (8 atoms, 384 k-points, spin-polarised): 15 s (bands at 260 k-points) and 15 s (bands at 45 k-points) on 16 vCPUs (AMD EPYC).", "Together these used 57 vCPU-minutes."]}}